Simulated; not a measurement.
{"formula": "SnNb2F11", "space_group": "Ibam", "property": "magnetic moments under pressure", "method": {"name": "r²SCAN, from cells of slightly less and more volume with the shape and atoms relaxed, at 0 K", "program": "dft", "known_error": "In our tests of r²SCAN on three strongly magnetic metals, the net moment's fall with pressure was within 12% of the measured one in two of them, but three times too small in YFe₂, and in 29 crystals whose d ln m/d ln V was 1 or more, another meta-GGA found no magnetic order in half, and typically differed by a factor of two in the rest."}, "notes": ["The values leave out spin–orbit coupling.", "The remaining notes are on the crystal's structure and ground state.", "Without a U, r²SCAN can turn an insulating oxide or halide with moments into a metal.", "r²SCAN can give a metal moments that are too large, or that the real one lacks, and can choose the wrong order."], "caution": "Some of these results are doubtful; see the notes after them.", "values": {"log_moment_slope_with_log_volume": 0.02, "hydrostatic_bulk_modulus_GPa": 52.9}, "structure": {"cell": {"a": 7.693, "b": 10.001, "c": 11.108}, "sites": [["Sn", "4a", 0, 0, 0.25], ["Nb", "8j", 0.1312, 0.3202, 0], ["F", "4d", 0.5, 0, 0], ["F", "8j", 0.1336, 0.7179, 0], ["F", "16k", 0.0995, 0.1922, 0.1298], ["F", "16k", 0.2452, 0.0758, 0.3792]], "relaxed_in": "r²SCAN", "starting_structure": "a calculated one from the Alexandria database"}, "ground_state": {"method": "r²SCAN", "program": "dft", "energy_above_hull_meV_per_atom": 43, "magnetic_order": "ferromagnetic", "kind_of_order_is_decided_in_this_method": false}, "notes_on_the_results": {"notes": ["With 2% less and more volume (steps of 0.02 in ln V), and the shape and atoms relaxed, in the same magnetic order, the pressure changes by +1.10 and −1.02 GPa, which is a bulk modulus of 52.9 GPa. Each 1% of volume changes a by 0.13%, b by 0.10% and c by 0.77%.", "The integral of the spin density's size, which is 0.08 μB per atom, changes by −0.04% when squeezed and by +0.04% when stretched, so d ln m/d ln V is 0.02. The net moment doesn't change.", "Its elastic constants didn't settle whether the structure is mechanically stable, and these results are for it with its symmetry kept.", "The remaining notes are on the crystal's structure and ground state.", "The magnetic order is undecided, since the lowest states are too close to rank with confidence."]}, "run_times": {"this_property": ["r²SCAN relaxation in a fixed cell, 6 runs (28 atoms, 256 k-points, spin-polarised): from 63 s (1 step) to 2.1 min (6 steps) on 16 vCPUs, summing to 9.6 min."]}}